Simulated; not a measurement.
{"formula": "WSe2", "space_group": "R3m", "property": "point defect", "of": {"defect": "interstitial H"}, "method": {"name": "r²SCAN+rVV10 supercell at one k-point, searched from several starting structures in PBEsol, corrected for its size, and set against HSE06's band edges", "program": "VASP 6.6.1, with our DFT code for the band edges and the permittivity, and pydefect 0.10.1 for the correction"}, "notes": ["Charges from +1 to −1 were calculated, in a supercell of 48 atoms whose images lie 10.1 Å apart. There, at one mean-value k-point, away from Γ, VASP relaxed 14 defect structures with PBEsol, and then, with r²SCAN+rVV10, the best at each charge that the defect held. A relaxation stops, often at its first step in the second functional, once it is predicted to gain under 4 meV more in the first or 8 meV in the second, and that gain is counted. One that runs out of steps may have up to 50 meV left. The size correction (after Kumagai and Oba) uses a static permittivity of 6.3 to 14.6 by axis.", "H₂ is taken as no richer than at 1000 K and 1 bar, and all else is at 0 K.", "Only its likeliest places were calculated, so a lower one may have been missed. Only the nearest neighbours are listed, so longer bonds may be left out.", "The remaining notes are on the crystal's structure and ground state.", "The gap in r²SCAN+rVV10 is typically 20 to 30% too narrow, by our tests.", "With spin–orbit coupling a gap in r²SCAN+rVV10 is usually too narrow, so it needn't be nearer the real one than the gap without."], "structure": {"cell": {"a": 3.302, "c": 19.741}, "sites": [["W", "3a", 0, 0, 0], ["Se", "3a", 0, 0, 0.2491], ["Se", "3a", 0, 0, 0.4177]], "relaxed_in": "r²SCAN+rVV10", "starting_structure": "a calculated one from the Alexandria database"}, "values": {"host_band_gap_eV": 1.54, "stable_charges": [1, 0], "transition_levels": [{"charges": "+1/0", "above_valence_band_eV": 1.12, "below_conduction_band_eV": 0.43}], "formation_energy_with_fermi_level_at_valence_band_top_eV": {"+1": 0.91, "0": 2.02, "-1": 3.7}, "formation_energy_with_fermi_level_in_mid_gap_eV": 1.68, "growth_for_these_energies": {"favours_the_defect": "most", "chemical_potentials_from_elements_at_0_K_eV": {"H": -0.71}, "in_equilibrium_with": ["H₂ gas at 1000 K and 1 bar"]}, "unpaired_electrons": {"+1": 0, "0": 1}, "capture_of_a_carrier": {"charge_before": 0, "captures": "hole", "zero_phonon_line_eV": 1.12, "relaxation_energy_eV": 0.09, "mean_phonon_energy_meV": 27, "huang_rhys_factor": 3.4, "classical_barrier_to_nonradiative_capture_eV": 2.85, "emission_peak_if_radiative_eV": 1.02, "emission_width_at_300_K_eV": 0.17}}, "ground_state": {"method": "r²SCAN+rVV10", "program": "our DFT code", "energy_above_hull_meV_per_atom": 0, "magnetic_order": "none"}, "notes_on_the_results": {"notes": ["Aligned by the mean electrostatic potential, HSE06's valence-band top lies 0.18 eV below r²SCAN+rVV10's, and its conduction-band bottom 0.20 eV above r²SCAN+rVV10's, whose gap is 1.16 eV with the supercell's settings. These values leave out spin–orbit coupling, which narrows the ground state's gap by 0.15 eV. Unless it is said below, a deep level stays put while those edges move, so its depth changes by that edge's shift.", "No negative state was found to be stable in the gap (though the crossing (0/−1) lies only 0.13 eV inside the conduction band).", "At a charge of +1, it has 3 W at 1.92 Å. At a charge of 0, with one unpaired electron and 51% of the atoms' spin on two W, it has 3 W at 1.95 Å.", "At a charge of −1 it or the atoms near it can rearrange, but the best such structure that was found misses being stable by 0.13 eV where it comes nearest: it has 3 Se at 1.97 to 2.30 Å.", "At a charge of 0 the defect can capture a hole from the valence-band top, which frees 1.12 eV. The atoms then move, by 1.7 amu^½ Å in mass-weighted distance, and give 0.09 eV to phonons, so the emission peaks at 1.02 eV. By the forces that set off that motion, the phonons' mean energy is 27 meV, and so the Huang–Rhys factor is 3.4. That makes the band 0.12 eV wide at half its height in the cold, and 0.17 eV at 300 K. The two states' parabolas cross 2.8 eV up, which is the classical barrier to capture without light. Any error in HSE06's gap passes into these energies. Stiff modes rule the phonons' mean energy, so the Huang–Rhys factor is a lower bound. In our tests in GaN, this method's emission peaks were 0.15 to 0.9 eV too low."], "on_the_method": {"known_error": "This sort of defect wasn't checked systematically, but donors' levels deeper than 0.1 eV were 0.4 eV from measured ones on average, and anion vacancies' 0.6 eV; formation energies were 0.5 eV off for Schottky and Frenkel pairs, nearly all in halides, and a like calculation of neutral oxygen vacancies was 0.8 eV off."}}, "run_times": {"this_property": ["Our DFT code, r²SCAN single point, 2 runs (3 atoms): 5 s (196 k-points) and 8 s (722 k-points) on 4 vCPUs (AMD EPYC).", "Our DFT code, r²SCAN single point with band energies, 4 runs (3 atoms): from 5 s (196 k-points, bands at 26 k-points) to 8 s (196 k-points, bands at 112 k-points) on 4 vCPUs (AMD EPYC), summing to 24 s.", "Our DFT code, HSE06 single point with band energies (3 atoms, 256 k-points, bands at 4 k-points): 21 s on 16 vCPUs (AMD EPYC).", "Our DFT code, r²SCAN DFPT Γ-point phonons, permittivity and Born charges with their ground state (3 atoms, 256 k-points, further k-points of its own for the field's response): 15 s on 4 vCPUs (AMD EPYC).", "pydefect, finite-size charge corrections, 16 runs: 2 to 4 s each on 4 vCPUs, summing to 38 s.", "Its runs, timed or not, include those on the perfect crystal, and any on an element, but not those behind its hull of competing phases."]}}